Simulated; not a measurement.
{"formula": "Na2SrMg(PO4)2", "space_group": "C2/c", "property": "spin–orbit splittings at the band edges", "method": {"name": "r²SCAN with spin–orbit coupling", "program": "dft", "known_error": "In our tests on 11 semiconductors with no atom heavier than tellurium, r²SCAN's split-off energies were typically 5% under the measured ones (in Carrier and Wei, arXiv:cond-mat/0403409), while its gaps are usually too narrow, and its spin splittings have had only one test against measurement (Sakano et al., arXiv:1205.3005)."}, "notes": ["The bands, and so the gap, were made self-consistent with spin–orbit coupling, with no atom moved.", "The crystal has an inversion, which with time reversal keeps every level twofold, so no band's spins are split.", "Coordinates of k are in the reciprocal axes of the conventional cell.", "The remaining notes are on the crystal's structure and ground state.", "The gap in r²SCAN is typically 20 to 30% too narrow, by our tests."], "structure": {"cell": {"a": 9.068, "b": 5.297, "c": 13.475, "beta": 89.94}, "sites": [["Na", "8f", 0.1674, 0.4767, 0.4111], ["Sr", "4e", 0, 0.9408, 0.25], ["Mg", "4a", 0, 0, 0], ["P", "8f", 0.1672, 0.4798, 0.1328], ["O", "8f", 0.0711, 0.2464, 0.1093], ["O", "8f", 0.1012, 0.2878, 0.5788], ["O", "8f", 0.1726, 0.4674, 0.7437], ["O", "8f", 0.1764, 0.065, 0.909]], "relaxed_in": "r²SCAN", "starting_structure": "a calculated one from the Open Quantum Materials Database"}, "values": {"r²SCAN_gap_without_the_coupling_eV": 6.07, "r²SCAN_gap_with_the_coupling_eV": 6.07, "valence_top_at": "near k = (0.5, 0, 0.5)", "conduction_bottom_at": "Γ", "valence_spin_splitting_meV": 0, "valence_spin_splitting_coefficient_α_eV_Å": 0, "conduction_spin_splitting_meV": 0, "conduction_spin_splitting_coefficient_α_eV_Å": 0}, "ground_state": {"method": "r²SCAN", "program": "dft", "energy_above_hull_meV_per_atom": 0, "magnetic_order": "none"}, "notes_on_the_results": {"notes": ["Without the coupling, neither edge is a threefold level that lies clear of the other bands, so no split-off energy is given."]}, "run_times": {"this_property": ["r²SCAN+SOC single point with band energies (28 atoms, 32 k-points, with a search for the band edges over many further k-points): 22 s on 16 vCPUs (AMD EPYC)."]}}